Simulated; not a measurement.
{"formula": "YAg2InO4", "space_group": "P-3m1", "property": "Bader charges", "method": {"name": "r²SCAN, with Bader's analysis of the density", "program": "our DFT code", "known_error": "In our tests on over 100 crystals, our DFT code's and VASP's mean charges of an element differed by 0.01 e in the median, and by about 0.3 e at most, in perchlorates, where our DFT code's match a calculation with all the electrons."}, "notes": ["Sites are numbered by element in the order of the structure's list, and are given only where an element's atoms differ by 0.05 e or more.", "A Bader charge is not an oxidation state: in a salt it's usually smaller, and in an alloy it also counts how the atoms share the space.", "Our own script averages the atoms' charges, and gives any maximum of the density on a bond between two like atoms of a non-metal or metalloid to those atoms.", "The remaining notes are on the crystal's structure and ground state.", "r²SCAN puts Cu's and Ag's filled d levels too high, so such a compound's gap is typically 0.8 to 1.5 eV too narrow, and can close."], "values": {"mean_charges_e": {"Ag": 0.5, "Y": 2.2, "In": 1.95, "O": -1.29}, "charges_of_unlike_sites_e": {"O1": -1.35, "O2": -1.22}, "mean_basin_volumes_Å3": {"Ag": 22.6, "Y": 12.2, "In": 12.4, "O": 13.9}}, "structure": {"cell": {"a": 3.399, "c": 12.514}, "sites": [["Ag", "2d", "1/3", "2/3", 0.2523], ["Y", "1a", 0, 0, 0], ["In", "1b", 0, 0, 0.5], ["O", "2d", "1/3", "2/3", 0.0874], ["O", "2d", "1/3", "2/3", 0.4185]], "relaxed_in": "r²SCAN", "starting_structure": "a calculated one from the Open Quantum Materials Database"}, "ground_state": {"method": "r²SCAN", "program": "our DFT code", "energy_above_hull_meV_per_atom": 20, "magnetic_order": "none"}, "run_times": {"this_property": ["Our DFT code, r²SCAN single point with Bader charges (8 atoms, 363 k-points): 9 s on 4 vCPUs (AMD EPYC)."]}}